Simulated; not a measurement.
{"formula": "NiRhCm2O6", "space_group": "P2_1/c", "property": "relaxed structure and formation energy", "method": {"name": "r²SCAN+U (U = 2.4 eV on Ni)", "program": "dft", "known_error": "On oxides and halides with a U in our tests, it missed measured formation enthalpies by 0.03 eV per atom and volumes by 1% on average."}, "notes": ["DFT took every step of the relaxation. No distortion of lower symmetry was looked for, except any that an order of spins or orbitals brings, so the crystal may be unstable against one.", "The values with spin–orbit coupling rest on a further run, with no atom moved and the spins started along c. All the others leave it out. With Pa to Cm we haven't tested the coupling's effect on the formation energy against measurement, and it can differ much between functionals and between programs.", "The hull is built from a list of measured and predicted phases of these elements, in the same method. Most of those were relaxed by a learned potential and then loosely by DFT, which in a few left the potential's cell as it was.", "The energies of the metals with a U, and of O₂, F₂ and Cl₂, each have a shift that is fitted to measured formation enthalpies.", "The density takes Cm's mass number as 247.", "The states at the Fermi level are averaged over about 0.1 eV.", "A label such as O1 counts that element's sites, in the structure's order.", "Our list of phases has no other structure of this formula, so none was compared.", "Nearly all the compounds of Cm from which the hull is built are copies of like elements' compounds, so a missing competing phase is likelier than usual.", "Curium has no stable isotope, so this crystal is radioactive.", "The magnetic orders were compared without spin–orbit coupling, which is strong on Rh, and can change which is lowest.", "r²SCAN+U can choose the wrong magnetic order, or give one to a crystal that really has none."], "caution": "Some of these results are doubtful; see the notes after them.", "values": {"formation_energy_eV_per_atom": -2.398, "energy_above_hull_meV_per_atom": 0, "band_gap_eV": 0.0, "states_at_fermi_level_per_eV_per_atom": 0.46, "unenhanced_sommerfeld_coefficient_mJ_per_K2_per_mol_of_atoms": 1.09, "density_g_per_cm3": 10.56, "volume_Å3_per_atom": 11.82, "magnetic_order": "ferrimagnetic", "kind_of_order_is_decided_in_this_method": false, "net_moment_μB_per_formula_unit": 15.0, "formation_energy_with_spin_orbit_eV_per_atom": -2.392, "band_gap_with_spin_orbit_eV": 0.0, "states_at_fermi_level_with_spin_orbit_per_eV_per_atom": 0.51, "dimensions_of_bonding": 3, "is_polar": false, "nearest_neighbours_Å": {"Rh–O": 2.0, "Ni–O": 2.03, "Cm–O": 2.3}, "neighbours": {"Ni": "6 O (2 at 2.03, 2 at 2.07 and 2 at 2.09 Å) [NiO₆ octahedron]", "Rh": "6 O (2 at 2.00, 2 at 2.02 and 2 at 2.03 Å) [RhO₆ octahedron]", "Cm": "8 O at 2.30 to 2.70 Å [1 more O at 3.21 Å]", "O1": "1 Rh at 2.03 Å, 1 Ni at 2.07 Å (Rh–O–Ni 146°) and 3 Cm (1 at 2.34, 1 at 2.55 and 1 at 2.68 Å)", "O2": "1 Rh at 2.02 Å, 1 Ni at 2.09 Å (Rh–O–Ni 146°) and 3 Cm (1 at 2.35, 1 at 2.54 and 1 at 2.70 Å)", "O3": "1 Rh at 2.00 Å, 1 Ni at 2.03 Å (Rh–O–Ni 145°) and 2 Cm at 2.30 and 2.37 Å"}, "shortest_distances_of_other_pairs_Å": {"Ni–Cm": 3.11, "Rh–Cm": 3.12, "Cm–Cm": 3.78, "Ni–Rh": 3.84}, "lowest_mixture_of_other_formulas": [{"formula": "Rh2Cm5O12", "space_group": "C2/m", "share_of_atoms": 0.633, "formation_energy_eV_per_atom": -2.773, "structure_is_by_analogy": true}, {"formula": "NiO", "space_group": "Fm-3m", "share_of_atoms": 0.2, "formation_energy_eV_per_atom": -1.234, "structure_is_from": "the Materials Project"}, {"formula": "RhCmO3", "space_group": "Pnma", "share_of_atoms": 0.167, "formation_energy_eV_per_atom": -2.363, "structure_is_by_analogy": true}], "energy_above_that_mixture_meV_per_atom": -1}, "structure": {"cell": {"a": 5.383, "b": 5.718, "c": 9.372, "beta": 124.95}, "sites": [["Ni", "2a", 0, 0, 0], ["Rh", "2d", 0.5, 0, 0.5], ["Cm", "4e", 0.2294, 0.0709, 0.7492], ["O", "4e", 0.1407, 0.1947, 0.4478], ["O", "4e", 0.2599, 0.7016, 0.4463], ["O", "4e", 0.3585, 0.0318, 0.252]], "relaxed_in": "r²SCAN+U (U = 2.4 eV on Ni)", "before_relaxation": {"source": "a guess, made by putting other elements into another crystal's structure, with its cell estimated from like compounds, by learned potentials and a fit to DFT's volumes", "space_group": "P2_1/c", "cell": {"a": 5.35, "b": 5.768, "c": 9.288, "beta": 124.89}, "sites": [["Ni", "2a", 0, 0, 0], ["Rh", "2d", 0.5, 0, 0.5], ["Cm", "4e", 0.2279, 0.0743, 0.7492], ["O", "4e", 0.14, 0.1926, 0.4464], ["O", "4e", 0.2603, 0.7019, 0.4443], ["O", "4e", 0.3609, 0.034, 0.2523]]}}, "notes_on_the_results": {"notes": ["Through its 6 O, Ni shares faces with 2 Cm, edges with 4 Cm, and corners with 6 Rh and 2 Cm. Through its 6 O, Rh shares faces with 2 Cm, edges with 4 Cm, and corners with 6 Ni and 2 Cm. Through its 8 O, Cm shares faces with 1 Ni and 1 Rh, edges with 2 Ni, 2 Rh and 4 Cm, and corners with 1 Ni, 1 Rh and 6 Cm.", "The formation energy is relative to Ni's fitted energy, fcc Rh, antiferromagnetic distorted double hcp Cm and O₂'s fitted energy.", "The relaxed crystal is itself among the listed phases, one built by analogy with a form of La₂NiRhO₆.", "The magnetic order is undecided, since the lowest states are too close to rank with confidence.", "Occupations of the d shells' natural orbitals, out of 1 for each spin, with U = 2.4 eV on Ni: Ni, majority 1.00 × 2, 0.99, 0.98 × 2 and minority 0.99 × 3, 0.16, 0.15.", "The electrons with a U may settle in several states, and this is the lowest that a search found in this cell.", "The crystal comes out as a metal with its U, which suits insulators: a U favours moments, and an order of charges or orbitals that would open a gap can be missed."]}, "run_times": {"relaxation_and_ground_state": ["r²SCAN+U single point, 4 runs (20 atoms, spin-polarised): from 29 s (24 k-points, light settings) to 1.7 min (36 k-points) on 4 vCPUs (Intel Xeon), summing to 3.8 min.", "r²SCAN+U single point, 59 runs (spin-polarised): from 26 s (20 atoms, 120 k-points, light settings) to 6.2 min (20 atoms, 400 k-points) on 16 vCPUs, summing to 89 min.", "r²SCAN+U single point (40 atoms, 200 k-points, spin-polarised): 3.7 min on 32 vCPUs (Intel Xeon).", "r²SCAN+U search for the lowest filling of the orbitals, 2 runs (20 atoms, 12 k-points, spin-polarised, light settings): 32 to 58 s each on 4 vCPUs (Intel Xeon).", "r²SCAN+U relaxation, 6 runs (spin-polarised): from 5.4 min (20 atoms, 168 k-points, 7 steps) to 19 min (20 atoms, 400 k-points, 7 steps) on 16 vCPUs (Intel Xeon), summing to 67 min.", "r²SCAN+U single point with band energies, 2 runs (20 atoms, 400 k-points, spin-polarised): 4.3 min (bands at 60 k-points) and 6.3 min (bands at 272 k-points) on 16 vCPUs (Intel Xeon).", "r²SCAN+U single point with density of states (20 atoms, 72 k-points, 576-point k-mesh for the density of states, spin-polarised): 90 s on 16 vCPUs (Intel Xeon).", "r²SCAN+U+SOC single point with density of states (20 atoms, 72 k-points, 576-point k-mesh for the density of states): 12 min on 16 vCPUs (Intel Xeon).", "Together these used 51 vCPU-hours."]}}